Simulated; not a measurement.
{"formula": "ZrPdSi", "space_group": "P2_1/m", "property": "electric field gradients and quadrupole couplings", "method": {"name": "r²SCAN", "program": "our DFT code", "known_error": "In our tests on 74 crystals, 83 quadrupole couplings of various elements lay typically 10% from the measured ones, and within 25% four times in five, though small ones can be far off."}, "notes": ["The gradients are for atoms at rest. Vzz is the tensor's principal value of largest size. A coupling is the size of eQVzz/h, for the isotope's tabulated quadrupole moment Q (Stone, IAEA, INDC(NDS)-0833, 2021). A site's number counts its element's sites in the structure's order."], "caution": "Some of these results are doubtful; see the notes after them.", "values": {"sites": {"Zr1": {"Vzz_1e21_V_per_m2": 1.91, "asymmetry": 0.88, "isotope": "91Zr", "quadrupole_coupling_size_MHz": 8.12, "highest_NQR_line_MHz": 2.19}, "Zr2": {"Vzz_1e21_V_per_m2": -2.16, "asymmetry": 0.19, "isotope": "91Zr", "quadrupole_coupling_size_MHz": 9.21, "highest_NQR_line_MHz": 2.74}, "Zr3": {"Vzz_1e21_V_per_m2": -2.09, "asymmetry": 0.04, "isotope": "91Zr", "quadrupole_coupling_size_MHz": 8.89, "highest_NQR_line_MHz": 2.67}, "Pd1": {"Vzz_1e21_V_per_m2": -1.31, "asymmetry": 0.24, "Vzz_axis": "along b", "isotope": "105Pd", "quadrupole_coupling_size_MHz": 20.9, "highest_NQR_line_MHz": 6.2}, "Pd2": {"Vzz_1e21_V_per_m2": 2.05, "asymmetry": 0.23, "Vzz_axis": "at 83° to its shortest bond (to Si)", "isotope": "105Pd", "quadrupole_coupling_size_MHz": 32.8, "highest_NQR_line_MHz": 9.72}, "Pd3": {"Vzz_1e21_V_per_m2": 1.49, "asymmetry": 0.73, "Vzz_axis": "at 69° to its shortest bond (to Si)", "isotope": "105Pd", "quadrupole_coupling_size_MHz": 23.7, "highest_NQR_line_MHz": 6.56}, "Si1": {"Vzz_1e21_V_per_m2": 2.39, "asymmetry": 0.6}, "Si2": {"Vzz_1e21_V_per_m2": -1.65, "asymmetry": 0.06}, "Si3": {"Vzz_1e21_V_per_m2": 2.32, "asymmetry": 0.03}}}, "structure": {"cell": {"a": 6.625, "b": 3.93, "c": 11.355, "beta": 90.09}, "sites": [["Zr", "2e", 0.022, 0.25, 0.2078], ["Zr", "2e", 0.5269, 0.25, 0.1214], ["Zr", "2e", 0.6554, 0.25, 0.4217], ["Pd", "2e", 0.0074, 0.25, 0.5905], ["Pd", "2e", 0.1451, 0.25, 0.959], ["Pd", "2e", 0.6352, 0.25, 0.7051], ["Si", "2e", 0.2396, 0.25, 0.414], ["Si", "2e", 0.2693, 0.25, 0.7495], ["Si", "2e", 0.7598, 0.25, 0.9169]], "relaxed_in": "r²SCAN", "starting_structure": "a calculated one from the Alexandria database"}, "ground_state": {"method": "r²SCAN", "program": "our DFT code", "energy_above_hull_meV_per_atom": 9, "magnetic_order": "none"}, "notes_on_the_results": {"notes": ["By Löwdin's projections, Pd1's d orbitals hold 9.22 electrons, and dxy + dx²−y² − (dxz + dyz)/2 − dz² is −0.04, with z along the axis of Vzz; Pd2's d orbitals hold 9.20 electrons, and dxy + dx²−y² − (dxz + dyz)/2 − dz² is 0.00, with z along the axis of Vzz; Pd3's d orbitals hold 9.19 electrons, and dxy + dx²−y² − (dxz + dyz)/2 − dz² is +0.03, with z along the axis of Vzz. These counts move charge from anions to cations, so they compare only between sites with like neighbours, and to about 0.03 electron. A positive imbalance makes Vzz more positive, but uneven p orbitals, which aren't counted, often outweigh it.", "The gradient at Pd1, Pd2 and Pd3 is what is left of large parts that cancel. In our repeats of gradients over 0.3 × 10²¹ V/m² that passed our other checks, our DFT code's and VASP's sizes differed by over a quarter at 3 of 36 sites of Pd and 12 of 55 of Pt.", "At Zr1, Zr2, Zr3, Si1, Si2 and Si3, a coarser mesh of k-points may change the gradient by up to a quarter, or by 0.04 × 10²¹ V/m² where it is small.", "Where the asymmetry is near 1, Vzz's sign and axis say little.", "The remaining notes are on the crystal's structure and ground state.", "The crystal lies 9 meV per atom above another structure of this formula, one from the Materials Project in space group Pnma."]}, "run_times": {"this_property": ["Our DFT code, r²SCAN single point with electric field gradients, 2 runs (18 atoms): 41 s (324 k-points) and 61 s (616 k-points) on 16 vCPUs (Intel Xeon).", "Our DFT code, r²SCAN single point (18 atoms, 324 k-points): 49 s on 16 vCPUs (Intel Xeon).", "Together these used 40 vCPU-minutes."]}}